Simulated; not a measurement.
{"formula": "Ca5Si2Sb", "space_group": "I4/mcm", "property": "magnetic moments under pressure", "method": {"name": "r²SCAN, from cells of slightly less and more volume with the shape and atoms relaxed, at 0 K", "program": "dft", "known_error": "In our tests of r²SCAN on three strongly magnetic metals, the net moment's fall with pressure was within 12% of the measured one in two of them, but three times too small in YFe₂, and in 29 crystals whose d ln m/d ln V was 1 or more, another meta-GGA found no magnetic order in half, and typically differed by a factor of two in the rest."}, "notes": ["The values leave out spin–orbit coupling."], "caution": "The crystal's structure or ground state is in some doubt; see the notes after the results.", "values": {"log_moment_slope_with_log_volume": -0.15, "hydrostatic_bulk_modulus_GPa": 43.2}, "structure": {"cell": {"a": 7.772, "c": 14.745}, "sites": [["Ca", "4c", 0, 0, 0], ["Ca", "16l", 0.1706, 0.6706, 0.1395], ["Si", "8h", 0.3859, 0.8859, 0], ["Sb", "4a", 0, 0, 0.25]], "relaxed_in": "r²SCAN", "starting_structure": "a calculated one from the Alexandria database"}, "ground_state": {"method": "r²SCAN", "program": "dft", "energy_above_hull_meV_per_atom": 0, "magnetic_order": "ferromagnetic", "kind_of_order_is_decided_in_this_method": false}, "notes_on_the_results": {"notes": ["With 2% less and more volume (steps of 0.02 in ln V), and the shape and atoms relaxed, in the same magnetic order, the pressure changes by +0.90 and −0.83 GPa, which is a bulk modulus of 43.2 GPa. Each 1% of volume changes a by 0.28% and c by 0.44%.", "The integral of the spin density's size, which is 0.12 μB per atom, changes by +0.31% when squeezed and by −0.31% when stretched, so d ln m/d ln V is −0.15. The net moment changes by +0.003 and −0.003 μB per formula unit.", "The remaining notes are on the crystal's structure and ground state.", "The magnetic order is undecided, since a rougher run with opposed spins, which are slight within the atomic spheres, ended near or below parallel spins and wasn't followed up. DFT often gives a metal weak moments that the real one lacks, so this one's may not be real."]}, "run_times": {"this_property": ["r²SCAN relaxation in a fixed cell, 5 runs (16 atoms, 200 k-points, spin-polarised): from 15 s (1 step) to 33 s (3 steps) on 16 vCPUs (AMD EPYC), summing to 2.0 min."]}}